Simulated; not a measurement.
{"formula": "Li3V5O8", "space_group": "C2/m", "property": "Bader charges", "method": {"name": "r²SCAN+U (U = 1 eV on V), with Bader's analysis of the density", "program": "our DFT code", "known_error": "In our tests on over 100 crystals, our DFT code's and VASP's mean charges of an element differed by 0.01 e in the median, and by about 0.3 e at most, in perchlorates, where our DFT code's match a calculation with all the electrons."}, "notes": ["Sites are numbered by element in the order of the structure's list, and are given only where an element's atoms differ by 0.05 e or more.", "A Bader charge is not an oxidation state: in a salt it's usually smaller, and in an alloy it also counts how the atoms share the space.", "Our own script averages the atoms' charges, and gives any maximum of the density on a bond between two like atoms of a non-metal or metalloid to those atoms.", "The remaining notes are on the crystal's structure and ground state.", "In our tests on oxides, the gap in r²SCAN with a U missed measured ones by 0.5 eV on average, and was about as often too wide as too narrow.", "r²SCAN+U can choose the wrong magnetic order, or give one to a crystal that really has none.", "With a U, an order of the d orbitals can distort a crystal far more than it really does."], "caution": "The crystal's structure or ground state is in some doubt; see the notes after the results.", "values": {"mean_charges_e": {"Li": 0.91, "V": 1.74, "O": -1.43}, "charges_of_unlike_sites_e": {"V1": 1.6, "V2": 1.63, "V3": 1.79, "V4": 1.84}, "mean_basin_volumes_Å3": {"Li": 2.9, "V": 8.2, "O": 12.1}}, "structure": {"cell": {"a": 10.239, "b": 5.868, "c": 5.939, "beta": 124.48}, "sites": [["Li", "2a", 0, 0, 0], ["Li", "4e", 0.25, 0.25, 0], ["V", "2b", 0, 0.5, 0], ["V", "2c", 0, 0, 0.5], ["V", "2d", 0, 0.5, 0.5], ["V", "4f", 0.25, 0.25, 0.5], ["O", "4i", 0.2509, 0, 0.7363], ["O", "4i", 0.2525, 0, 0.2667], ["O", "8j", 0.0043, 0.2548, 0.2606]], "relaxed_in": "r²SCAN+U (U = 1 eV on V)", "starting_structure": "a calculated one from the Materials Project"}, "ground_state": {"method": "r²SCAN+U", "program": "our DFT code", "energy_above_hull_meV_per_atom": 6, "magnetic_order": "ferrimagnetic", "kind_of_order_is_decided_in_this_method": false}, "notes_on_the_results": {"notes": ["The remaining notes are on the crystal's structure and ground state.", "The crystal's structure is within 0.1 Å of space group R-3m.", "The crystal's relaxation began in space group R-3m with 16 atoms in the primitive cell, and didn't keep that symmetry.", "The magnetic order is undecided, since the lowest states are too close to rank with confidence."]}, "run_times": {"this_property": ["Our DFT code, r²SCAN+U single point with Bader charges (16 atoms, 300 k-points, spin-polarised): 40 s on 16 vCPUs (Intel Xeon)."]}}